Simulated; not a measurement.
{"formula": "Sc3Br7Cl", "space_group": "Cm", "property": "orbital make-up of the electronic states", "method": {"name": "r²SCAN+rVV10, with Löwdin's projections of the states", "program": "our DFT code", "known_error": "In our tests on 61 crystals, our DFT code and VASP agreed within 0.05 eV on a centre and 1 point on a share nine times in ten, but another choice of orbitals often changes a share by 10 to 60% of itself, and typically moves a centre by 0.1 eV, or by 0.3 for an early metal's d and 0.7 for a metal's p."}, "notes": ["Our DFT code projects the states on free atoms' orbitals, made orthogonal by Löwdin's method, and our own script averages over energy, so counts and shares are approximate.", "A shell's centre is the mean energy of the middle 80% of its filled states, over all its element's atoms, and its marks are the means around their 10% and 90% points. Its count includes its share of the bonds, so a formally empty shell has one too.", "Energies are from the Fermi level, and states are counted down to −17 eV. A shell may have gaps between its marks, so its centre is a mean and needn't be a level. Weight in a distant band can pull a mark far out, and the centre too.", "Densities of states are of both spins, and are converged to about 5%, except beside narrow peaks and in dips. Those at the Fermi level are averaged over about 0.1 eV, so beside a steep edge they take in its tail.", "The rest of the states lies in shells that aren't named, such as most elements' outer s, or in no orbital, as between the atoms. Most metals' empty p shells aren't projected on, so their neighbours' counts and shares take in part of that weight.", "The d shell of Sc is wide enough to take in part of the neighbours' states, so its weight in the filled states and at the Fermi level can be too high.", "These states are calculated without spin–orbit coupling, which would split Br 4p.", "The remaining notes are on the crystal's structure and ground state.", "Without a U, r²SCAN+rVV10 can turn an insulating oxide or halide with moments into a metal.", "r²SCAN+rVV10 can give a metal moments that are too large, or that the real one lacks, and can choose the wrong order."], "caution": "The crystal's structure or ground state is in some doubt; see the notes after the results.", "structure": {"cell": {"a": 13.114, "b": 7.582, "c": 9.049, "beta": 136.52}, "sites": [["Sc", "2a", 0, 0, 0], ["Sc", "4b", 0.2471, 0.2482, -0.0017], ["Br", "2a", 0.4504, 0, 0.2404], ["Br", "2a", 0.5462, 0, 0.7574], ["Br", "2a", 0.9604, 0, 0.257], ["Br", "4b", 0.206, 0.2466, 0.2448], ["Br", "4b", 0.292, 0.2544, 0.7556], ["Cl", "2a", 0.0497, 0, 0.7695]], "relaxed_in": "r²SCAN+rVV10", "starting_structure": "a calculated one from the Alexandria database"}, "values": {"filled_shells": {"Sc 3d": {"electrons_per_atom": 1.6, "centre_eV": null, "lower_mark_eV": null, "upper_mark_eV": -0.1}, "Br 4p": {"electrons_per_atom": 5.4, "centre_eV": -4.58, "lower_mark_eV": -6.0, "upper_mark_eV": -3.2}, "Cl 3p": {"electrons_per_atom": 5.4, "centre_eV": -6.33, "lower_mark_eV": -6.8, "upper_mark_eV": -4.8}}, "states_at_the_fermi_level_per_eV_per_atom": 0.4, "mean_states_per_eV_per_atom_in_ranges_from_the_fermi_level": {"−1.5 to 0 eV": 0.06, "−0.3 to 0 eV": 0.3, "0 to 0.3 eV": 0.38, "0 to 1.5 eV": 0.93}, "shares_at_the_fermi_level_percent": {"Sc 3d": 89, "Br 4p": 6, "Cl 3p": 1, "the rest": 4}, "states_at_the_fermi_level_per_eV_per_atom_of_its_element": {"Sc 3d": 1.3, "Br 4p": 0.038, "Cl 3p": 0.062}}, "ground_state": {"method": "r²SCAN+rVV10", "program": "our DFT code", "energy_above_hull_meV_per_atom": 19, "magnetic_order": "ferromagnetic", "kind_of_order_is_decided_in_this_method": false}, "notes_on_the_results": {"notes": ["Part of Sc 3d lies far down, among the s bands, which pull its lower mark down to −10.0 eV, and can pull its centre too, which comes out at −4.45 eV, so neither is given as a value.", "Within 1.5 eV of the Fermi level the density of states, per eV and atom and averaged over about 0.1 eV, is highest (2.04) at +1.15 eV. It stays above half of that from +0.83 to +1.33 eV. Unaveraged, it is under 0.002, as in a gap or a very light band, from about −2.83 to −0.28 eV.", "The remaining notes are on the crystal's structure and ground state.", "The magnetic order is undecided, since the lowest states are too close to rank with confidence.", "The ground state's Fermi level lies about 0.2 eV above a gap of about 2.6 eV, with 1 electron between them for every 11 atoms."]}, "run_times": {"this_property": ["Our DFT code, r²SCAN+rVV10 single point with density of states (11 atoms, 6×6×6 k-mesh, 12×12×12 k-mesh for the density of states, spin-polarised): 5.0 min on 16 vCPUs (Intel Xeon)."]}}